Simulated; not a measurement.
{"formula": "Mg3B7O13F", "space_group": "R3c", "property": "spin–orbit splittings at the band edges", "method": {"name": "r²SCAN with spin–orbit coupling", "program": "dft", "known_error": "In our tests on 11 semiconductors with no atom heavier than tellurium, r²SCAN's split-off energies were typically 5% under the measured ones (in Carrier and Wei, arXiv:cond-mat/0403409), while its gaps are usually too narrow, and its spin splittings have had only one test against measurement (Sakano et al., arXiv:1205.3005)."}, "notes": ["The bands, and so the gap, were made self-consistent with spin–orbit coupling, with no atom moved.", "The remaining notes are on the crystal's structure and ground state.", "The gap in r²SCAN is typically 20 to 30% too narrow, by our tests."], "values": {"r²SCAN_gap_without_the_coupling_eV": 5.85, "r²SCAN_gap_with_the_coupling_eV": 5.85, "valence_top_at": "Γ", "conduction_bottom_at": "Γ", "valence_spin_splitting_meV": 0, "conduction_spin_splitting_meV": 0, "conduction_spin_splitting_coefficient_α_eV_Å": "under 0.05"}, "structure": {"cell": {"a": 8.46, "c": 21.13}, "sites": [["Mg", "18b", 0.059, 0.529, 0], ["B", "6a", 0, 0, 0.1122], ["B", "18b", 0.0055, 0.4996, 0.2591], ["B", "18b", 0.1009, 0.2053, 0.4807], ["O", "6a", 0, 0, 0.4975], ["O", "18b", 0.0226, 0.4389, 0.6971], ["O", "18b", 0.0272, 0.2268, 0.9219], ["O", "18b", 0.0679, 0.3719, 0.1391], ["O", "18b", 0.1642, 0.0055, 0.6146], ["F", "6a", 0, 0, 0.3064]], "relaxed_in": "r²SCAN", "starting_structure": "a guess, made by putting other elements into another crystal's structure, and relaxing or resizing it with learned potentials"}, "ground_state": {"method": "r²SCAN", "program": "dft", "energy_above_hull_meV_per_atom": 0, "magnetic_order": "none"}, "notes_on_the_results": {"notes": ["Without the coupling, neither edge is a threefold level that lies clear of the other bands, so no split-off energy is given.", "Spins at the valence edge: the band's two branches lie within 1 meV of each other. At Γ the level is fourfold, or nearly, so no one linear coefficient describes it.", "Spins at the conduction edge: the band's two branches lie within 1 meV of each other. Near Γ they have no splitting that is linear in k, or one with a coefficient under 0.05 eV Å."]}, "run_times": {"this_property": ["r²SCAN+SOC single point with band energies (48 atoms, 3×3×3 k-mesh, with a search for the band edges over many further k-points): 1.9 min on 16 vCPUs (AMD EPYC)."]}}